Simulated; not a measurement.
{"formula": "CuGa3As2Te2", "space_group": "P-4m2", "property": "infrared spectrum", "method": {"name": "r²SCAN+rVV10, from the harmonic vibrations at Γ and the Born charges, with the response to a field in r²SCAN", "program": "dft", "known_error": "In our tests of r²SCAN on 200 measured infrared and Raman lines of 41 crystals, half of the frequencies were within 1.6% and nine in ten within 7%, soft ones worst, but no intensity was compared with a measurement."}, "notes": ["By symmetry, the optical modes are 3A1, seen in Raman spectra alone; and 4B2 + 7E, seen in both Raman and infrared spectra.", "The lines are at their harmonic, transverse frequencies. Stability away from Γ wasn't calculated. Intensities are areas, averaged over directions and for a mole of the formula as it's written. A relative one has the largest as 100, and is null where symmetry forbids the line. Brackets give the direction of the field that is absorbed. Only the main shares of the kinetic energy are given. A line with no motion named may still stretch bonds.", "The remaining notes are on the crystal's structure and ground state.", "The ground state's two gaps alone don't show whether spin–orbit coupling has inverted the bands.", "r²SCAN+rVV10 puts Cu's and Ag's filled d levels too high, so such a compound's gap is typically 0.6 to 1.1 eV too narrow, and can close.", "With spin–orbit coupling a gap in r²SCAN+rVV10 is usually too narrow, unless the bands are inverted, so it needn't be nearer the real one than the gap without."], "caution": "Some of these results are doubtful; see the notes after them.", "structure": {"cell": {"a": 4.098, "c": 11.733}, "sites": [["Cu", "1a", 0, 0, 0], ["Ga", "1d", 0, 0, 0.5], ["Ga", "2f", 0.5, 0.5, 0.2653], ["As", "2g", 0, 0.5, 0.3822], ["Te", "2g", 0, 0.5, 0.8742]], "relaxed_in": "r²SCAN+rVV10", "starting_structure": "a calculated one, made by putting other elements into a structure from the Materials Project or the Crystallography Open Database and relaxing it with the learned potential PET-OMat"}, "values": {"infrared_active_lines": 11, "strongest_line_cm-1": 252, "its_intensity_km_per_mol": 655, "total_intensity_km_per_mol": 1178, "highest_polar_longitudinal_frequency_cm-1": 271, "lines": [{"frequency_cm-1": 50, "symmetry": "E (⊥ c)", "relative_intensity": 0, "raman_active": true, "kinetic_energy": "Te 47%, Cu 29%"}, {"frequency_cm-1": 60, "symmetry": "E (⊥ c)", "relative_intensity": 0, "raman_active": true, "kinetic_energy": "Ga 47%, Te 31%, As 22%"}, {"frequency_cm-1": 75, "symmetry": "E (⊥ c)", "relative_intensity": 0, "raman_active": true, "kinetic_energy": "Ga 55%, As 37%"}, {"frequency_cm-1": 106, "symmetry": "A1", "relative_intensity": null, "raman_active": true, "kinetic_energy": "Te 58%, Ga 29%"}, {"frequency_cm-1": 116, "symmetry": "B2 (∥ c)", "relative_intensity": 0, "raman_active": true, "kinetic_energy": "As 29%, Cu 24%, Te 24%"}, {"frequency_cm-1": 174, "symmetry": "B2 (∥ c)", "relative_intensity": 2, "raman_active": true, "kinetic_energy": "Cu 66%, Te 26%", "motion": "stretches Cu–Te"}, {"frequency_cm-1": 188, "symmetry": "E (⊥ c)", "relative_intensity": 3, "raman_active": true, "kinetic_energy": "Cu 61%, Te 39%", "motion": "stretches Cu–Te"}, {"frequency_cm-1": 188, "symmetry": "A1", "relative_intensity": null, "raman_active": true, "kinetic_energy": "As 53%, Te 35%"}, {"frequency_cm-1": 200, "symmetry": "E (⊥ c)", "relative_intensity": 26, "raman_active": true, "kinetic_energy": "Ga 62%, Te 38%"}, {"frequency_cm-1": 235, "symmetry": "B2 (∥ c)", "relative_intensity": 11, "raman_active": true, "kinetic_energy": "Ga 87%"}, {"frequency_cm-1": 244, "symmetry": "E (⊥ c)", "relative_intensity": 0, "raman_active": true, "kinetic_energy": "As 57%, Ga 43%", "motion": "stretches Ga–As"}, {"frequency_cm-1": 252, "symmetry": "E (⊥ c)", "relative_intensity": 100, "raman_active": true, "kinetic_energy": "As 52%, Ga 48%", "motion": "stretches Ga–As"}, {"frequency_cm-1": 260, "symmetry": "A1", "relative_intensity": null, "raman_active": true, "kinetic_energy": "Ga 59%, As 33%", "motion": "stretches Ga–As"}, {"frequency_cm-1": 261, "symmetry": "B2 (∥ c)", "relative_intensity": 37, "raman_active": true, "kinetic_energy": "Ga 53%, As 47%", "motion": "stretches Ga–As"}]}, "ground_state": {"method": "r²SCAN+rVV10", "program": "dft", "energy_above_hull_meV_per_atom": 16, "magnetic_order": "none"}, "notes_on_the_results": {"notes": ["The Born charges, as means over directions and each element's atoms, are 0.71 for Cu, 2.26 for Ga, −2.22 for As and −1.53 for Te.", "Spin–orbit coupling may invert the bands, and these values, which leave it out, could then be far off."]}, "run_times": {"this_property": ["r²SCAN+rVV10 finite-difference Γ-point phonons with their ground state (8 atoms, 196 k-points): 79 s on 16 vCPUs (AMD EPYC).", "r²SCAN DFPT permittivity and Born charges with their ground state (8 atoms, 196 k-points, further k-points of its own for the field's response): 2.9 min on 4 vCPUs (AMD EPYC 9R45).", "Together these used 33 vCPU-minutes."]}}